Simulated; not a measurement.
{"material": "amorphous Hf₀.₅Nb₀.₅O₁.₃₇N₀.₅₉ on GaN", "family": "amorphous insulators on GaN and silicon carbide", "design": {"channel": "GaN", "host": "Nb", "guest": "Hf", "share": 0.5, "nitrogen": 0.3}, "what": "one periodic stack of amorphous Hf₀.₅Nb₀.₅O₁.₃₇N₀.₅₉ and GaN(0001), with two interfaces", "formula": "Ga120Hf18Nb18H18N144O54", "method": "Quenched from the melt with the learned potential PET-MAD, and partly relaxed in r²SCAN with the channel's inner planes held. The barriers use this stack's line-up, HSE06 edges for the channel, and dielectric-dependent PBE0 edges for the vibrating glass. The channel is two mirrored halves, whose backs are capped with hydrogen and face each other across a gap.", "check_against_measurements": {"summary": "Barriers for holes were compared with 18 photoemission values from three groups, mostly of simple oxides on GaN. A change of insulator within one group's values was 0.63 eV off, against 1.03 eV for predicting no change, but among the metal oxides alone it was hardly better than predicting no change. Barriers for electrons failed the same check (1.6 eV off, no better than no change), and oxynitrides, the interface's own dipole and the other properties are unchecked.", "properties": {"barrier for holes": {"bar": "missed, with an error in a change of 0.63 eV, where 0.5 was allowed and predicting no change gives 1.03", "least_change_taken_as_resolved": "0.65 eV"}}, "failed": {"barrier for electrons": "an error in a change of 1.63 eV, against a bar of 0.50 and 1.60 for predicting no change"}}, "known_limit": "Against 12 measured cases on GaN and SiC, ten of this method's conduction edges were within about 0.8 eV, as often high as low. MgO's was about 3 eV too low, and that of an oxide of Al and Ti 1.5 eV too high. So a change in the barrier for electrons between insulators was no better than predicting none.", "caveats": ["By our own rule, a cell is partly crystallised if its cations' strongest Bragg peak is over half a perfect crystal's. Glassy ones have 0.15 to 0.4 of it, and some lie between.", "The hybrid's gaps of these glasses can miss those of real films by about 2 eV either way. Silica's is 9.9 eV against a measured 8.9 (Afanas'ev and Stesmans, 2000), and MgO's barriers on GaN are 2.3 eV for holes and 0.1 for electrons, against a measured 1.2 and 2.8 (Supardan and colleagues, 2019)."], "against_photoemission": "This very pair wasn't compared. In the check's HfO₂ on GaN, the barrier for holes is 0.31 eV above the median of 2 series of measurements (whose values span 1.3 eV). Nitrogen moves the valence edge, and this design may miss by another amount.", "quench_ps": 13.8, "partly_crystallised": false, "strongest_bragg_peak_of_the_cations": 0.28, "barriers_ev": {"electrons": 0.178, "holes": 0.322}, "r2scan_gap_at_one_k_point_ev": 2.293, "largest_force_left_ev_angstrom": 0.667, "structure_from_learned_potential": {"lattice_angstrom": [[9.567, 5.524, 0.0], [-9.567, 5.524, 0.0], [0.0, 0.0, 44.424]], "sites_fractional": [["Ga", 0.9965, 0.4995, 0.6298], ["Ga", 0.1657, 0.8386, 0.6324], ["Ga", 0.9949, 0.9964, 0.6302], ["Ga", 0.1636, 0.3329, 0.6317], ["Ga", 0.3323, 0.6674, 0.6306], ["Ga", 0.3319, 0.1685, 0.6293], ["Ga", 0.4997, 0.5029, 0.6312], ["Ga", 0.6661, 0.835, 0.6343], ["Ga", 0.4981, 0.999, 0.6316], ["Ga", 0.6646, 0.3346, 0.6306], ["Ga", 0.8319, 0.6677, 0.6328], ["Ga", 0.8309, 0.1652, 0.6312], ["N", 0.1656, 0.6699, 0.6184], ["N", 0.332, 0.0013, 0.6165], ["N", 0.1629, 0.1662, 0.6171], ["N", 0.3303, 0.4992, 0.6174], ["N", 0.4995, 0.8323, 0.617], ["N", 0.4982, 0.3359, 0.6163], ["N", 0.6666, 0.669, 0.6178], ["N", 0.8292, 0.9981, 0.6168], ["N", 0.6653, 0.1671, 0.6176], ["N", 0.8311, 0.5021, 0.6162], ["N", 0.9976, 0.8316, 0.617], ["N", 0.998, 0.3332, 0.6169], ["Ga", 0.1668, 0.6677, 0.5734], ["Ga", 0.3332, 0.9997, 0.5729], ["Ga", 0.1661, 0.1666, 0.5729], ["Ga", 0.3331, 0.4997, 0.5731], ["Ga", 0.5009, 0.8333, 0.5733], ["Ga", 0.5001, 0.3341, 0.5727], ["Ga", 0.6672, 0.6676, 0.5737], ["Ga", 0.832, 0.999, 0.5732], ["Ga", 0.6665, 0.1666, 0.5733], ["Ga", 0.8328, 0.5008, 0.5728], ["Ga", 0.9995, 0.8326, 0.5732], ["Ga", 0.9997, 0.333, 0.573], ["N", 0.0, 0.5, 0.5587], ["N", 0.1667, 0.8333, 0.5587], ["N", 0.0, 0.0, 0.5587], ["N", 0.1667, 0.3333, 0.5587], ["N", 0.3333, 0.6667, 0.5587], ["N", 0.3333, 0.1667, 0.5587], ["N", 0.5, 0.5, 0.5587], ["N", 0.6667, 0.8333, 0.5587], ["N", 0.5, 0.0, 0.5587], ["N", 0.6667, 0.3333, 0.5587], ["N", 0.8333, 0.6667, 0.5587], ["N", 0.8333, 0.1667, 0.5587], ["Ga", 0.0, 0.5, 0.5147], ["Ga", 0.1667, 0.8333, 0.5147], ["Ga", 0.0, 0.0, 0.5147], ["Ga", 0.1667, 0.3333, 0.5147], ["Ga", 0.3333, 0.6667, 0.5147], ["Ga", 0.3333, 0.1667, 0.5147], ["Ga", 0.5, 0.5, 0.5147], ["Ga", 0.6667, 0.8333, 0.5147], ["Ga", 0.5, 0.0, 0.5147], ["Ga", 0.6667, 0.3333, 0.5147], ["Ga", 0.8333, 0.6667, 0.5147], ["Ga", 0.8333, 0.1667, 0.5147], ["N", 0.1667, 0.6667, 0.5002], ["N", 0.3333, 1.0, 0.5002], ["N", 0.1667, 0.1667, 0.5002], ["N", 0.3333, 0.5, 0.5002], ["N", 0.5, 0.8333, 0.5002], ["N", 0.5, 0.3333, 0.5002], ["N", 0.6667, 0.6667, 0.5002], ["N", 0.8333, 1.0, 0.5002], ["N", 0.6667, 0.1667, 0.5002], ["N", 0.8333, 0.5, 0.5002], ["N", 0.0, 0.8333, 0.5002], ["N", 1.0, 0.3333, 0.5002], ["Ga", 0.1667, 0.6667, 0.4562], ["Ga", 0.3333, 1.0, 0.4562], ["Ga", 0.1667, 0.1667, 0.4562], ["Ga", 0.3333, 0.5, 0.4562], ["Ga", 0.5, 0.8333, 0.4562], ["Ga", 0.5, 0.3333, 0.4562], ["Ga", 0.6667, 0.6667, 0.4562], ["Ga", 0.8333, 1.0, 0.4562], ["Ga", 0.6667, 0.1667, 0.4562], ["Ga", 0.8333, 0.5, 0.4562], ["Ga", 0.0, 0.8333, 0.4562], ["Ga", 1.0, 0.3333, 0.4562], ["N", 0.0, 0.5, 0.4418], ["N", 0.1667, 0.8333, 0.4418], ["N", 0.0, 0.0, 0.4418], ["N", 0.1667, 0.3333, 0.4418], ["N", 0.3333, 0.6667, 0.4418], ["N", 0.3333, 0.1667, 0.4418], ["N", 0.5, 0.5, 0.4418], ["N", 0.6667, 0.8333, 0.4418], ["N", 0.5, 0.0, 0.4418], ["N", 0.6667, 0.3333, 0.4418], ["N", 0.8333, 0.6667, 0.4418], ["N", 0.8333, 0.1667, 0.4418], ["Ga", 0.0, 0.5, 0.3977], ["Ga", 0.1667, 0.8333, 0.3977], ["Ga", 0.0, 0.0, 0.3977], ["Ga", 0.1667, 0.3333, 0.3977], ["Ga", 0.3333, 0.6667, 0.3977], ["Ga", 0.3333, 0.1667, 0.3977], ["Ga", 0.5, 0.5, 0.3977], ["Ga", 0.6667, 0.8333, 0.3977], ["Ga", 0.5, 0.0, 0.3977], ["Ga", 0.6667, 0.3333, 0.3977], ["Ga", 0.8333, 0.6667, 0.3977], ["Ga", 0.8333, 0.1667, 0.3977], ["N", 0.1667, 0.6667, 0.3833], ["N", 0.3333, 1.0, 0.3833], ["N", 0.1667, 0.1667, 0.3833], ["N", 0.3333, 0.5, 0.3833], ["N", 0.5, 0.8333, 0.3833], ["N", 0.5, 0.3333, 0.3833], ["N", 0.6667, 0.6667, 0.3833], ["N", 0.8333, 1.0, 0.3833], ["N", 0.6667, 0.1667, 0.3833], ["N", 0.8333, 0.5, 0.3833], ["N", 0.0, 0.8333, 0.3833], ["N", 1.0, 0.3333, 0.3833], ["H", 0.3333, 1.0, 0.3604], ["H", 0.1667, 0.1667, 0.3604], ["H", 0.3333, 0.5, 0.3604], ["H", 0.5, 0.8333, 0.3604], ["H", 0.6667, 0.6667, 0.3604], ["H", 0.6667, 0.1667, 0.3604], ["H", 0.8333, 0.5, 0.3604], ["H", 0.0, 0.8333, 0.3604], ["H", 1.0, 0.3333, 0.3604], ["Ga", 0.9956, 0.4985, 0.9991], ["Ga", 0.1693, 0.8315, 0.0025], ["Ga", 1.0, 0.9986, 0.0016], ["Ga", 0.1684, 0.3371, 0.0023], ["Ga", 0.3348, 0.6688, 0.9992], ["Ga", 0.332, 0.1647, 0.0005], ["Ga", 0.5005, 0.5012, 0.0007], ["Ga", 0.6669, 0.8294, 0.9973], ["Ga", 0.5008, 0.9965, 0.0015], ["Ga", 0.6635, 0.3316, 0.9965], ["Ga", 0.8335, 0.6639, 0.0008], ["Ga", 0.8352, 0.1653, 0.0015], ["N", 0.1651, 0.6623, 0.0146], ["N", 0.3342, 0.0009, 0.0153], ["N", 0.1661, 0.1669, 0.0144], ["N", 0.3352, 0.5032, 0.0149], ["N", 0.5029, 0.8294, 0.0145], ["N", 0.4992, 0.3323, 0.0135], ["N", 0.6686, 0.6666, 0.0144], ["N", 0.8318, 0.9954, 0.0147], ["N", 0.6676, 0.1681, 0.0132], ["N", 0.8289, 0.4944, 0.0145], ["N", 0.0012, 0.8328, 0.015], ["N", 0.9997, 0.3343, 0.0147], ["Ga", 0.1665, 0.6653, 0.0585], ["Ga", 0.3336, 0.0004, 0.059], ["Ga", 0.1668, 0.1666, 0.0587], ["Ga", 0.3342, 0.5013, 0.0587], ["Ga", 0.5008, 0.8321, 0.0582], ["Ga", 0.5009, 0.3336, 0.0579], ["Ga", 0.6672, 0.6675, 0.0582], ["Ga", 0.8323, 0.9984, 0.0585], ["Ga", 0.6669, 0.1679, 0.0579], ["Ga", 0.8325, 0.4986, 0.0581], ["Ga", 0.9999, 0.833, 0.0589], ["Ga", 0.9998, 0.3339, 0.0586], ["N", 0.0, 0.5, 0.0729], ["N", 0.1667, 0.8333, 0.0729], ["N", 0.0, 0.0, 0.0729], ["N", 0.1667, 0.3333, 0.0729], ["N", 0.3333, 0.6667, 0.0729], ["N", 0.3333, 0.1667, 0.0729], ["N", 0.5, 0.5, 0.0729], ["N", 0.6667, 0.8333, 0.0729], ["N", 0.5, 0.0, 0.0729], ["N", 0.6667, 0.3333, 0.0729], ["N", 0.8333, 0.6667, 0.0729], ["N", 0.8333, 0.1667, 0.0729], ["Ga", 0.0, 0.5, 0.1169], ["Ga", 0.1667, 0.8333, 0.1169], ["Ga", 0.0, 0.0, 0.1169], ["Ga", 0.1667, 0.3333, 0.1169], ["Ga", 0.3333, 0.6667, 0.1169], ["Ga", 0.3333, 0.1667, 0.1169], ["Ga", 0.5, 0.5, 0.1169], ["Ga", 0.6667, 0.8333, 0.1169], ["Ga", 0.5, 0.0, 0.1169], ["Ga", 0.6667, 0.3333, 0.1169], ["Ga", 0.8333, 0.6667, 0.1169], ["Ga", 0.8333, 0.1667, 0.1169], ["N", 0.1667, 0.6667, 0.1313], ["N", 0.3333, 1.0, 0.1313], ["N", 0.1667, 0.1667, 0.1313], ["N", 0.3333, 0.5, 0.1313], ["N", 0.5, 0.8333, 0.1313], ["N", 0.5, 0.3333, 0.1313], ["N", 0.6667, 0.6667, 0.1313], ["N", 0.8333, 1.0, 0.1313], ["N", 0.6667, 0.1667, 0.1313], ["N", 0.8333, 0.5, 0.1313], ["N", 0.0, 0.8333, 0.1313], ["N", 1.0, 0.3333, 0.1313], ["Ga", 0.1667, 0.6667, 0.1754], ["Ga", 0.3333, 1.0, 0.1754], ["Ga", 0.1667, 0.1667, 0.1754], ["Ga", 0.3333, 0.5, 0.1754], ["Ga", 0.5, 0.8333, 0.1754], ["Ga", 0.5, 0.3333, 0.1754], ["Ga", 0.6667, 0.6667, 0.1754], ["Ga", 0.8333, 1.0, 0.1754], ["Ga", 0.6667, 0.1667, 0.1754], ["Ga", 0.8333, 0.5, 0.1754], ["Ga", 0.0, 0.8333, 0.1754], ["Ga", 1.0, 0.3333, 0.1754], ["N", 0.0, 0.5, 0.1898], ["N", 0.1667, 0.8333, 0.1898], ["N", 0.0, 0.0, 0.1898], ["N", 0.1667, 0.3333, 0.1898], ["N", 0.3333, 0.6667, 0.1898], ["N", 0.3333, 0.1667, 0.1898], ["N", 0.5, 0.5, 0.1898], ["N", 0.6667, 0.8333, 0.1898], ["N", 0.5, 0.0, 0.1898], ["N", 0.6667, 0.3333, 0.1898], ["N", 0.8333, 0.6667, 0.1898], ["N", 0.8333, 0.1667, 0.1898], ["Ga", 0.0, 0.5, 0.2339], ["Ga", 0.1667, 0.8333, 0.2339], ["Ga", 0.0, 0.0, 0.2339], ["Ga", 0.1667, 0.3333, 0.2339], ["Ga", 0.3333, 0.6667, 0.2339], ["Ga", 0.3333, 0.1667, 0.2339], ["Ga", 0.5, 0.5, 0.2339], ["Ga", 0.6667, 0.8333, 0.2339], ["Ga", 0.5, 0.0, 0.2339], ["Ga", 0.6667, 0.3333, 0.2339], ["Ga", 0.8333, 0.6667, 0.2339], ["Ga", 0.8333, 0.1667, 0.2339], ["N", 0.1667, 0.6667, 0.2483], ["N", 0.3333, 1.0, 0.2483], ["N", 0.1667, 0.1667, 0.2483], ["N", 0.3333, 0.5, 0.2483], ["N", 0.5, 0.8333, 0.2483], ["N", 0.5, 0.3333, 0.2483], ["N", 0.6667, 0.6667, 0.2483], ["N", 0.8333, 1.0, 0.2483], ["N", 0.6667, 0.1667, 0.2483], ["N", 0.8333, 0.5, 0.2483], ["N", 0.0, 0.8333, 0.2483], ["N", 1.0, 0.3333, 0.2483], ["H", 0.3333, 1.0, 0.2712], ["H", 0.1667, 0.1667, 0.2712], ["H", 0.3333, 0.5, 0.2712], ["H", 0.5, 0.8333, 0.2712], ["H", 0.6667, 0.6667, 0.2712], ["H", 0.6667, 0.1667, 0.2712], ["H", 0.8333, 0.5, 0.2712], ["H", 0.0, 0.8333, 0.2712], ["H", 1.0, 0.3333, 0.2712], ["N", 0.9788, 0.4861, 0.9554], ["Hf", 0.3363, 0.2271, 0.8072], ["Nb", 0.5234, 0.7745, 0.8002], ["O", 0.8573, 0.1423, 0.9608], ["Nb", 0.4244, 0.0177, 0.8312], ["O", 0.6505, 0.9684, 0.79], ["Hf", 0.9486, 0.2139, 0.8814], ["N", 0.638, 0.4819, 0.7251], ["O", 0.8499, 0.1517, 0.6726], ["O", 0.3044, 0.8332, 0.8521], ["N", 0.8283, 0.7815, 0.7326], ["O", 0.0122, 0.8787, 0.8621], ["O", 0.8281, 0.7632, 0.8227], ["Hf", 0.4875, 0.8218, 0.6961], ["Nb", 0.6632, 0.905, 0.874], ["O", 0.3478, 0.6057, 0.7884], ["N", 0.6624, 0.362, 0.673], ["N", 0.6835, 0.8263, 0.9535], ["Hf", 0.021, 0.8316, 0.9374], ["N", 0.4961, 0.3776, 0.7824], ["O", 0.0554, 0.4885, 0.7903], ["Nb", 0.8335, 0.5017, 0.6936], ["N", 0.1955, 0.6631, 0.9018], ["Hf", 0.3486, 0.8639, 0.9303], ["N", 0.3424, 0.2731, 0.9059], ["N", 0.479, 0.1945, 0.7254], ["O", 0.0014, 0.6654, 0.7215], ["O", 0.8566, 0.5901, 0.7753], ["O", 0.9005, 0.9395, 0.782], ["Nb", 0.7305, 0.3177, 0.8652], ["O", 0.2229, 0.3199, 0.7825], ["O", 0.3604, 0.1329, 0.8451], ["Hf", 0.7995, 0.6741, 0.8642], ["O", 0.164, 0.5167, 0.7278], ["O", 0.0466, 0.6789, 0.8382], ["O", 0.4345, 0.9043, 0.7342], ["O", 0.2054, 0.9361, 0.7314], ["Nb", 0.3193, 0.9243, 0.7621], ["O", 0.1909, 0.9072, 0.9076], ["Hf", 0.1528, 0.5086, 0.9349], ["O", 0.9774, 0.2189, 0.7316], ["N", 0.4753, 0.9731, 0.6732], ["Hf", 0.3528, 0.0247, 0.6955], ["O", 0.7872, 0.4845, 0.8485], ["O", 0.3804, 0.8468, 0.7992], ["O", 0.3346, 0.3777, 0.7241], ["O", 0.4769, 0.9647, 0.962], ["O", 0.4944, 0.5022, 0.6737], ["O", 0.3502, 0.1784, 0.6715], ["Hf", 0.9699, 0.9768, 0.8295], ["O", 0.987, 0.9914, 0.6721], ["Nb", 0.9979, 0.161, 0.6938], ["Nb", 0.1057, 0.7574, 0.878], ["Nb", 0.2703, 0.4879, 0.7019], ["N", 0.5212, 0.767, 0.8418], ["Nb", 0.4435, 0.4161, 0.8734], ["O", 0.1729, 0.8307, 0.9605], ["O", 0.8041, 0.0057, 0.843], ["N", 0.7566, 0.0677, 0.9016], ["O", 0.112, 0.3474, 0.906], ["O", 0.998, 0.0799, 0.9077], ["O", 0.5048, 0.5314, 0.9595], ["N", 0.8584, 0.6612, 0.9585], ["Hf", 0.6661, 0.6739, 0.7019], ["O", 0.3251, 0.364, 0.8392], ["O", 0.0592, 0.0493, 0.7237], ["N", 0.6127, 0.1179, 0.843], ["Nb", 0.5043, 0.3444, 0.6974], ["Hf", 0.0449, 0.1309, 0.7638], ["O", 0.8343, 0.4037, 0.7334], ["Nb", 0.7997, 0.7399, 0.7744], ["Hf", 0.1153, 0.3498, 0.8179], ["Nb", 0.4764, 0.2302, 0.9264], ["O", 0.8457, 0.3568, 0.8985], ["O", 0.1385, 0.0702, 0.8002], ["Hf", 0.1874, 0.6709, 0.8128], ["O", 0.3141, 0.6702, 0.957], ["N", 0.7337, 0.8021, 0.8922], ["Hf", 0.01, 0.857, 0.7044], ["O", 0.1826, 0.3564, 0.9604], ["N", 0.9363, 0.6647, 0.9014], ["O", 0.663, 0.5471, 0.9103], ["N", 0.1507, 0.3288, 0.6753], ["O", 0.1664, 0.8762, 0.6739], ["N", 0.6515, 0.8226, 0.6769], ["N", 0.6086, 0.679, 0.7787], ["Nb", 0.5844, 0.6459, 0.9265], ["O", 0.8884, 0.2888, 0.8437], ["O", 0.9662, 0.4897, 0.6711], ["Nb", 0.8211, 0.0004, 0.9346], ["Nb", 0.7665, 0.148, 0.8077], ["O", 0.1494, 0.7468, 0.773], ["Hf", 0.6155, 0.3258, 0.7577], ["Nb", 0.8289, 0.5018, 0.9354], ["O", 0.3295, 0.6542, 0.674], ["Nb", 0.9836, 0.552, 0.7557], ["O", 0.2019, 0.5342, 0.8424], ["O", 0.5707, 0.3143, 0.884], ["O", 0.0643, 0.1915, 0.8484], ["O", 0.4701, 0.645, 0.7232], ["O", 0.0132, 0.9984, 0.9578], ["O", 0.4841, 0.8377, 0.8997], ["Hf", 0.174, 0.2103, 0.932], ["O", 0.454, 0.0683, 0.9125], ["N", 0.9459, 0.1939, 0.7942], ["N", 0.6506, 0.3426, 0.9522], ["N", 0.4212, 0.5565, 0.8969], ["Hf", 0.3499, 0.6686, 0.8733], ["N", 0.8374, 0.6736, 0.6767], ["O", 0.7211, 0.2611, 0.7856], ["Hf", 0.4218, 0.496, 0.763], ["N", 0.3999, 0.0819, 0.7895], ["O", 0.5992, 0.5472, 0.8525], ["O", 0.322, 0.1709, 0.958]]}, "structure_after_r2scan": {"lattice_angstrom": [[9.567, 5.524, 0.0], [-9.567, 5.524, 0.0], [0.0, 0.0, 44.424]], "sites_fractional": [["Ga", 0.9966, 0.4967, 0.6299], ["Ga", 0.1663, 0.8365, 0.6317], ["Ga", 0.9954, 0.9941, 0.6298], ["Ga", 0.1649, 0.3315, 0.6315], ["Ga", 0.333, 0.6649, 0.6309], ["Ga", 0.3328, 0.1667, 0.6294], ["Ga", 0.4996, 0.4993, 0.6314], ["Ga", 0.6664, 0.8323, 0.6339], ["Ga", 0.4986, 0.9962, 0.6316], ["Ga", 0.6644, 0.3321, 0.6314], ["Ga", 0.8328, 0.6644, 0.6328], ["Ga", 0.8322, 0.1633, 0.6312], ["N", 0.1661, 0.6672, 0.6184], ["N", 0.333, 0.9998, 0.6163], ["N", 0.164, 0.1644, 0.617], ["N", 0.3317, 0.4978, 0.6173], ["N", 0.4994, 0.8296, 0.6168], ["N", 0.499, 0.3338, 0.6164], ["N", 0.6666, 0.6657, 0.6178], ["N", 0.8297, 0.9963, 0.6166], ["N", 0.6661, 0.1653, 0.6178], ["N", 0.8313, 0.4988, 0.6163], ["N", 0.998, 0.8294, 0.6167], ["N", 0.9989, 0.3314, 0.6167], ["Ga", 0.1669, 0.6673, 0.5735], ["Ga", 0.3335, 0.9998, 0.5729], ["Ga", 0.1663, 0.1665, 0.573], ["Ga", 0.3334, 0.4997, 0.5732], ["Ga", 0.5007, 0.833, 0.5733], ["Ga", 0.5004, 0.334, 0.5728], ["Ga", 0.6672, 0.6672, 0.5738], ["Ga", 0.832, 0.9989, 0.5731], ["Ga", 0.6666, 0.1666, 0.5735], ["Ga", 0.8326, 0.5004, 0.573], ["Ga", 0.9994, 0.8322, 0.573], ["Ga", 0.9997, 0.3328, 0.573], ["N", 0.0, 0.5, 0.5587], ["N", 0.1667, 0.8333, 0.5587], ["N", 0.0, 0.0, 0.5587], ["N", 0.1667, 0.3333, 0.5587], ["N", 0.3333, 0.6667, 0.5587], ["N", 0.3333, 0.1667, 0.5587], ["N", 0.5, 0.5, 0.5587], ["N", 0.6667, 0.8333, 0.5587], ["N", 0.5, 0.0, 0.5587], ["N", 0.6667, 0.3333, 0.5587], ["N", 0.8333, 0.6667, 0.5587], ["N", 0.8333, 0.1667, 0.5587], ["Ga", 0.0, 0.5, 0.5147], ["Ga", 0.1667, 0.8333, 0.5147], ["Ga", 0.0, 0.0, 0.5147], ["Ga", 0.1667, 0.3333, 0.5147], ["Ga", 0.3333, 0.6667, 0.5147], ["Ga", 0.3333, 0.1667, 0.5147], ["Ga", 0.5, 0.5, 0.5147], ["Ga", 0.6667, 0.8333, 0.5147], ["Ga", 0.5, 0.0, 0.5147], ["Ga", 0.6667, 0.3333, 0.5147], ["Ga", 0.8333, 0.6667, 0.5147], ["Ga", 0.8333, 0.1667, 0.5147], ["N", 0.1667, 0.6667, 0.5002], ["N", 0.3333, 1.0, 0.5002], ["N", 0.1667, 0.1667, 0.5002], ["N", 0.3333, 0.5, 0.5002], ["N", 0.5, 0.8333, 0.5002], ["N", 0.5, 0.3333, 0.5002], ["N", 0.6667, 0.6667, 0.5002], ["N", 0.8333, 1.0, 0.5002], ["N", 0.6667, 0.1667, 0.5002], ["N", 0.8333, 0.5, 0.5002], ["N", 0.0, 0.8333, 0.5002], ["N", 1.0, 0.3333, 0.5002], ["Ga", 0.1667, 0.6667, 0.4562], ["Ga", 0.3333, 1.0, 0.4562], ["Ga", 0.1667, 0.1667, 0.4562], ["Ga", 0.3333, 0.5, 0.4562], ["Ga", 0.5, 0.8333, 0.4562], ["Ga", 0.5, 0.3333, 0.4562], ["Ga", 0.6667, 0.6667, 0.4562], ["Ga", 0.8333, 1.0, 0.4562], ["Ga", 0.6667, 0.1667, 0.4562], ["Ga", 0.8333, 0.5, 0.4562], ["Ga", 0.0, 0.8333, 0.4562], ["Ga", 1.0, 0.3333, 0.4562], ["N", 0.0, 0.5, 0.4418], ["N", 0.1667, 0.8333, 0.4418], ["N", 0.0, 0.0, 0.4418], ["N", 0.1667, 0.3333, 0.4418], ["N", 0.3333, 0.6667, 0.4418], ["N", 0.3333, 0.1667, 0.4418], ["N", 0.5, 0.5, 0.4418], ["N", 0.6667, 0.8333, 0.4418], ["N", 0.5, 0.0, 0.4418], ["N", 0.6667, 0.3333, 0.4418], ["N", 0.8333, 0.6667, 0.4418], ["N", 0.8333, 0.1667, 0.4418], ["Ga", 0.0, 0.5, 0.3977], ["Ga", 0.1667, 0.8333, 0.3977], ["Ga", 0.0, 0.0, 0.3977], ["Ga", 0.1667, 0.3333, 0.3977], ["Ga", 0.3333, 0.6667, 0.3977], ["Ga", 0.3333, 0.1667, 0.3977], ["Ga", 0.5, 0.5, 0.3977], ["Ga", 0.6667, 0.8333, 0.3977], ["Ga", 0.5, 0.0, 0.3977], ["Ga", 0.6667, 0.3333, 0.3977], ["Ga", 0.8333, 0.6667, 0.3977], ["Ga", 0.8333, 0.1667, 0.3977], ["N", 0.1667, 0.6667, 0.3833], ["N", 0.3333, 1.0, 0.3833], ["N", 0.1667, 0.1667, 0.3833], ["N", 0.3333, 0.5, 0.3833], ["N", 0.5, 0.8333, 0.3833], ["N", 0.5, 0.3333, 0.3833], ["N", 0.6667, 0.6667, 0.3833], ["N", 0.8333, 1.0, 0.3833], ["N", 0.6667, 0.1667, 0.3833], ["N", 0.8333, 0.5, 0.3833], ["N", 0.0, 0.8333, 0.3833], ["N", 1.0, 0.3333, 0.3833], ["H", 0.3333, 1.0, 0.3604], ["H", 0.1667, 0.1667, 0.3604], ["H", 0.3333, 0.5, 0.3604], ["H", 0.5, 0.8333, 0.3604], ["H", 0.6667, 0.6667, 0.3604], ["H", 0.6667, 0.1667, 0.3604], ["H", 0.8333, 0.5, 0.3604], ["H", 0.0, 0.8333, 0.3604], ["H", 1.0, 0.3333, 0.3604], ["Ga", 0.9987, 0.5024, 0.9995], ["Ga", 0.169, 0.8348, 0.0007], ["Ga", 1.0, 0.0004, 0.0019], ["Ga", 0.1699, 0.3399, 0.002], ["Ga", 0.3358, 0.6711, 0.9989], ["Ga", 0.3356, 0.1694, 0.0002], ["Ga", 0.5025, 0.5054, 0.0017], ["Ga", 0.6685, 0.8339, 0.9993], ["Ga", 0.5018, 0.9984, 0.0022], ["Ga", 0.6672, 0.335, 0.9982], ["Ga", 0.8356, 0.6694, 0.9982], ["Ga", 0.8357, 0.1675, 0.0015], ["N", 0.1675, 0.6677, 0.0144], ["N", 0.3345, 0.0034, 0.0147], ["N", 0.1683, 0.1698, 0.014], ["N", 0.3356, 0.5055, 0.0151], ["N", 0.5021, 0.8306, 0.0153], ["N", 0.5014, 0.3358, 0.014], ["N", 0.6722, 0.6698, 0.0148], ["N", 0.8344, 0.0001, 0.0156], ["N", 0.6688, 0.1698, 0.014], ["N", 0.8324, 0.5015, 0.0141], ["N", 0.0019, 0.8345, 0.0145], ["N", 0.0012, 0.3369, 0.0147], ["Ga", 0.1668, 0.6665, 0.0582], ["Ga", 0.3331, 0.0004, 0.0585], ["Ga", 0.167, 0.167, 0.0585], ["Ga", 0.334, 0.5017, 0.0587], ["Ga", 0.5003, 0.832, 0.0586], ["Ga", 0.5007, 0.3338, 0.0582], ["Ga", 0.6683, 0.6678, 0.0583], ["Ga", 0.8327, 0.9993, 0.0588], ["Ga", 0.6671, 0.1678, 0.0582], ["Ga", 0.833, 0.5004, 0.0578], ["Ga", 0.9996, 0.8325, 0.0583], ["Ga", 1.0, 0.3342, 0.0586], ["N", 0.0, 0.5, 0.0729], ["N", 0.1667, 0.8333, 0.0729], ["N", 0.0, 0.0, 0.0729], ["N", 0.1667, 0.3333, 0.0729], ["N", 0.3333, 0.6667, 0.0729], ["N", 0.3333, 0.1667, 0.0729], ["N", 0.5, 0.5, 0.0729], ["N", 0.6667, 0.8333, 0.0729], ["N", 0.5, 0.0, 0.0729], ["N", 0.6667, 0.3333, 0.0729], ["N", 0.8333, 0.6667, 0.0729], ["N", 0.8333, 0.1667, 0.0729], ["Ga", 0.0, 0.5, 0.1169], ["Ga", 0.1667, 0.8333, 0.1169], ["Ga", 0.0, 0.0, 0.1169], ["Ga", 0.1667, 0.3333, 0.1169], ["Ga", 0.3333, 0.6667, 0.1169], ["Ga", 0.3333, 0.1667, 0.1169], ["Ga", 0.5, 0.5, 0.1169], ["Ga", 0.6667, 0.8333, 0.1169], ["Ga", 0.5, 0.0, 0.1169], ["Ga", 0.6667, 0.3333, 0.1169], ["Ga", 0.8333, 0.6667, 0.1169], ["Ga", 0.8333, 0.1667, 0.1169], ["N", 0.1667, 0.6667, 0.1313], ["N", 0.3333, 1.0, 0.1313], ["N", 0.1667, 0.1667, 0.1313], ["N", 0.3333, 0.5, 0.1313], ["N", 0.5, 0.8333, 0.1313], ["N", 0.5, 0.3333, 0.1313], ["N", 0.6667, 0.6667, 0.1313], ["N", 0.8333, 1.0, 0.1313], ["N", 0.6667, 0.1667, 0.1313], ["N", 0.8333, 0.5, 0.1313], ["N", 0.0, 0.8333, 0.1313], ["N", 1.0, 0.3333, 0.1313], ["Ga", 0.1667, 0.6667, 0.1754], ["Ga", 0.3333, 1.0, 0.1754], ["Ga", 0.1667, 0.1667, 0.1754], ["Ga", 0.3333, 0.5, 0.1754], ["Ga", 0.5, 0.8333, 0.1754], ["Ga", 0.5, 0.3333, 0.1754], ["Ga", 0.6667, 0.6667, 0.1754], ["Ga", 0.8333, 1.0, 0.1754], ["Ga", 0.6667, 0.1667, 0.1754], ["Ga", 0.8333, 0.5, 0.1754], ["Ga", 0.0, 0.8333, 0.1754], ["Ga", 1.0, 0.3333, 0.1754], ["N", 0.0, 0.5, 0.1898], ["N", 0.1667, 0.8333, 0.1898], ["N", 0.0, 0.0, 0.1898], ["N", 0.1667, 0.3333, 0.1898], ["N", 0.3333, 0.6667, 0.1898], ["N", 0.3333, 0.1667, 0.1898], ["N", 0.5, 0.5, 0.1898], ["N", 0.6667, 0.8333, 0.1898], ["N", 0.5, 0.0, 0.1898], ["N", 0.6667, 0.3333, 0.1898], ["N", 0.8333, 0.6667, 0.1898], ["N", 0.8333, 0.1667, 0.1898], ["Ga", 0.0, 0.5, 0.2339], ["Ga", 0.1667, 0.8333, 0.2339], ["Ga", 0.0, 0.0, 0.2339], ["Ga", 0.1667, 0.3333, 0.2339], ["Ga", 0.3333, 0.6667, 0.2339], ["Ga", 0.3333, 0.1667, 0.2339], ["Ga", 0.5, 0.5, 0.2339], ["Ga", 0.6667, 0.8333, 0.2339], ["Ga", 0.5, 0.0, 0.2339], ["Ga", 0.6667, 0.3333, 0.2339], ["Ga", 0.8333, 0.6667, 0.2339], ["Ga", 0.8333, 0.1667, 0.2339], ["N", 0.1667, 0.6667, 0.2483], ["N", 0.3333, 1.0, 0.2483], ["N", 0.1667, 0.1667, 0.2483], ["N", 0.3333, 0.5, 0.2483], ["N", 0.5, 0.8333, 0.2483], ["N", 0.5, 0.3333, 0.2483], ["N", 0.6667, 0.6667, 0.2483], ["N", 0.8333, 1.0, 0.2483], ["N", 0.6667, 0.1667, 0.2483], ["N", 0.8333, 0.5, 0.2483], ["N", 0.0, 0.8333, 0.2483], ["N", 1.0, 0.3333, 0.2483], ["H", 0.3333, 1.0, 0.2712], ["H", 0.1667, 0.1667, 0.2712], ["H", 0.3333, 0.5, 0.2712], ["H", 0.5, 0.8333, 0.2712], ["H", 0.6667, 0.6667, 0.2712], ["H", 0.6667, 0.1667, 0.2712], ["H", 0.8333, 0.5, 0.2712], ["H", 0.0, 0.8333, 0.2712], ["H", 1.0, 0.3333, 0.2712], ["N", 0.986, 0.4998, 0.9563], ["Hf", 0.3507, 0.2341, 0.8102], ["Nb", 0.5418, 0.7816, 0.8008], ["O", 0.8533, 0.145, 0.9609], ["Nb", 0.447, 0.021, 0.83], ["O", 0.6725, 0.9748, 0.7906], ["Hf", 0.9847, 0.1905, 0.8778], ["N", 0.6434, 0.4738, 0.7262], ["O", 0.8574, 0.1518, 0.6722], ["O", 0.3141, 0.8322, 0.8497], ["N", 0.8345, 0.7845, 0.7294], ["O", 0.0451, 0.8846, 0.8549], ["O", 0.8575, 0.7721, 0.8162], ["Hf", 0.4921, 0.8189, 0.6963], ["Nb", 0.6867, 0.9164, 0.8781], ["O", 0.3618, 0.6145, 0.7893], ["N", 0.6662, 0.3555, 0.6739], ["N", 0.6902, 0.8386, 0.9568], ["Hf", 0.0219, 0.8456, 0.9332], ["N", 0.5038, 0.3778, 0.7829], ["O", 0.0684, 0.4935, 0.7903], ["Nb", 0.8345, 0.4921, 0.6941], ["N", 0.2133, 0.6698, 0.9014], ["Hf", 0.3592, 0.8736, 0.9309], ["N", 0.3682, 0.3016, 0.9061], ["N", 0.477, 0.1854, 0.7259], ["O", 0.0121, 0.6664, 0.7205], ["O", 0.8743, 0.6016, 0.774], ["O", 0.9223, 0.9474, 0.7775], ["Nb", 0.7478, 0.3092, 0.866], ["O", 0.2392, 0.3309, 0.7845], ["O", 0.3686, 0.1195, 0.845], ["Hf", 0.8634, 0.66, 0.8503], ["O", 0.1738, 0.5202, 0.7281], ["O", 0.053, 0.6656, 0.8383], ["O", 0.4446, 0.9026, 0.7347], ["O", 0.2131, 0.9336, 0.7308], ["Nb", 0.3356, 0.9349, 0.7616], ["O", 0.2073, 0.918, 0.9061], ["Hf", 0.1517, 0.5089, 0.9344], ["O", 0.9948, 0.2248, 0.7305], ["N", 0.477, 0.9667, 0.6731], ["Hf", 0.3548, 0.0219, 0.6947], ["O", 0.7937, 0.4517, 0.8404], ["O", 0.3998, 0.8567, 0.7979], ["O", 0.3387, 0.3744, 0.7256], ["O", 0.4846, 0.9635, 0.9629], ["O", 0.4945, 0.4941, 0.6738], ["O", 0.3556, 0.1758, 0.6712], ["Hf", 0.9971, 0.9832, 0.8247], ["O", 0.9902, 0.9887, 0.6714], ["Nb", 0.0067, 0.1608, 0.6929], ["Nb", 0.1329, 0.7671, 0.8788], ["Nb", 0.2781, 0.4861, 0.7025], ["N", 0.5457, 0.7788, 0.8421], ["Nb", 0.4979, 0.4488, 0.8759], ["O", 0.17, 0.8414, 0.9587], ["O", 0.8447, 0.0071, 0.8464], ["N", 0.7906, 0.0898, 0.8999], ["O", 0.1207, 0.3472, 0.9047], ["O", 0.0312, 0.0734, 0.9078], ["O", 0.5086, 0.5394, 0.9612], ["N", 0.8513, 0.6778, 0.9546], ["Hf", 0.6721, 0.6706, 0.7003], ["O", 0.3895, 0.3895, 0.8412], ["O", 0.0742, 0.0534, 0.7219], ["N", 0.6357, 0.1155, 0.8442], ["Nb", 0.5074, 0.341, 0.6998], ["Hf", 0.0691, 0.1399, 0.762], ["O", 0.8464, 0.4061, 0.7339], ["Nb", 0.8111, 0.7452, 0.7713], ["Hf", 0.121, 0.3602, 0.8164], ["Nb", 0.4993, 0.2566, 0.9264], ["O", 0.8531, 0.3916, 0.9006], ["O", 0.1676, 0.0732, 0.7948], ["Hf", 0.209, 0.678, 0.8125], ["O", 0.3094, 0.6709, 0.9571], ["N", 0.7584, 0.831, 0.902], ["Hf", 0.0174, 0.8567, 0.7036], ["O", 0.184, 0.3629, 0.9602], ["N", 0.9503, 0.68, 0.8974], ["O", 0.6502, 0.5112, 0.9146], ["N", 0.1608, 0.3289, 0.6748], ["O", 0.1694, 0.8739, 0.6727], ["N", 0.6532, 0.8173, 0.6763], ["N", 0.6205, 0.6817, 0.7782], ["Nb", 0.6186, 0.6547, 0.9304], ["O", 0.9195, 0.2878, 0.8452], ["O", 0.9679, 0.4834, 0.6711], ["Nb", 0.8339, 0.0013, 0.9364], ["Nb", 0.7869, 0.1522, 0.808], ["O", 0.1668, 0.7538, 0.7733], ["Hf", 0.6126, 0.3088, 0.7602], ["Nb", 0.8329, 0.5032, 0.9353], ["O", 0.3353, 0.6505, 0.6739], ["Nb", 0.9985, 0.5586, 0.7548], ["O", 0.2265, 0.5428, 0.8422], ["O", 0.5871, 0.3129, 0.8812], ["O", 0.1154, 0.2016, 0.8433], ["O", 0.4765, 0.6415, 0.7227], ["O", 0.0046, 0.9973, 0.959], ["O", 0.497, 0.8593, 0.8982], ["Hf", 0.1986, 0.2279, 0.9315], ["O", 0.4645, 0.0856, 0.9166], ["N", 0.9629, 0.1906, 0.7937], ["N", 0.6668, 0.3514, 0.9551], ["N", 0.468, 0.5899, 0.8982], ["Hf", 0.3743, 0.6776, 0.8738], ["N", 0.8395, 0.6661, 0.6763], ["O", 0.742, 0.2652, 0.7861], ["Hf", 0.4313, 0.4989, 0.7643], ["N", 0.4351, 0.0985, 0.7887], ["O", 0.6638, 0.5844, 0.8573], ["O", 0.3359, 0.188, 0.9578]]}, "definitions": "The barrier for holes is the channel's valence edge less the insulator's, and that for electrons is the insulator's conduction edge less the channel's. By our own rule, the glass's valence edge passes over one filled level for every 20 anions, which in oxides usually puts it 0.2 to 0.7 eV under the highest, and with nitrogen can put it further. Its conduction edge passes over up to as many empty levels that are spread over fewer than ten atoms.", "run_times": ["r²SCAN and HSE06 on the channel's crystal (4 atoms): 11 s on 16 vCPUs (Intel Xeon).", "melt, quench and vibrations of the glass with PET-MAD, 6 runs (101 atoms): 1,695 to 5,231 s each on 4 vCPUs (AMD EPYC).", "r²SCAN relaxation of the glass in the DFT code, 6 runs (101 atoms): 303 to 1,516 s each on 16 vCPUs (Intel Xeon).", "levels of the glass in the DFT code, once with HSE06 and twice with dielectric-dependent PBE0, 6 runs (101 atoms): 376 to 918 s each on 16 vCPUs (Intel Xeon).", "melt and quench of the insulator on the channel with PET-MAD, 10 runs (282 atoms): 659 to 2,137 s each on 16 vCPUs (AMD EPYC, Intel Xeon).", "r²SCAN relaxation of the stack in the DFT code, 10 runs (372 atoms): 440 to 1,296 s each on 16 vCPUs (Intel Xeon)."]}